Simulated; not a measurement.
{"material": "P4/mbm YB₄(100) on Pbcn W₂C(101)", "family": "joints between two conductors", "design": {"substrate": "W2C", "film": "YB4", "fit": 1}, "method": "One abrupt interface between two stoichiometric slabs in vacuum, at 0 K, with the film strained to the substrate. Indices are on the axes of each space group's standard setting. Each crystal was relaxed beforehand in r²SCAN+rVV10 in VASP. The learned potential PET-MAD ranked its faces and endings, and with D3 chose the arrangement, and but for magnetic metals and some other magnets set the film's thinning and inner displacements and each slab's far face, which DFT holds as they are. r²SCAN+rVV10 in our DFT code (PAW, 480 eV, dipole correction) relaxed up to 6 Å on each side of the interface, and the same atoms of each slab alone, for up to three pairs of endings. The values are those of the pair with the highest work of separation less the cost of its two cuts, which is the potential's less what the bare slabs gain in DFT.", "check_against_measurements": {"summary": "The works were compared with published values for 30 pairs. The 6 pairs of solid elements, whose values rest on estimated surface energies, were 0.27 J/m² off (root mean square), but the 24 of a metal on a carbide, nitride or boride, mostly measured as liquid drops and then raised by 28% (the median by which the solid metals' calculated surface energies exceed their liquids' measured surface tensions), were 1.3 J/m² too high on average, and their differences hardly beat predicting none (1.15 against 1.26 J/m²). The work functions of 41 faces, nearly all of elements, were 0.31 eV off, and 0.11 eV too low on average. Works between other compounds, and the distance, are unchecked. About a fifth of the library was added after this comparison: most of its magnets, ordered alloys and semimetals, every crystal of over 24 atoms, and those with Pr, Nd or a noble gas.", "properties": {"work of separation": {"bar": "missed, with an error in a change of 1.18 J/m², against a bar of 0.45 and 1.44 for predicting no change", "least_change_taken_as_resolved": "1.45 J/m²"}, "contact potential": {"bar": "missed, with an error in a change of 0.41 eV, against a bar of 0.30 and 0.82 for predicting no change", "least_change_taken_as_resolved": "0.45 eV"}}}, "warnings": ["Nothing tests how far the two crystals would react in time, or whether this interface could be grown. Other faces, endings or oxygen contents can give very different values."], "substrate": {"formula": "W2C", "space_group": "Pbcn", "lattice_lengths_A": [4.705, 6.063, 5.194], "face": "(101)", "cells_in_the_ending": 1, "outer_planes_before_relaxing": "W, W₂ at 1.2 Å, WC₂ at 1.5 Å, W at 1.7 Å (the cut goes through a plane of W₂, and leaves it partly filled, with W)", "on_the_relaxed_bare_face": "each element's outermost atom lies at a depth of 0.0 Å for W and 0.7 Å for C", "bare_work_function_eV": 4.28}, "film": {"formula": "YB4", "space_group": "P4/mbm", "lattice_lengths_A": [7.096, 7.096, 4.013], "face": "(100)", "cells_in_the_ending": 1, "outer_planes_before_relaxing": "YB, B at 0.7 Å, B₃ at 1.2 Å, B at 1.6 Å", "on_the_relaxed_bare_face": "each element's outermost atom lies at a depth of 0.0 Å for B and 0.0 Å for Y", "note": "The lattice lengths are the unstrained crystal's, and the bare levels the strained film's.", "bare_work_function_eV": 3.77}, "fit": "3 cells of YB₄(100) on 2 of W₂C(101), with [010] along [10-1], in 85.0 Å² and 204 atoms; the film is strained by +0.7% and −1.2% in the plane and +0.2% along its normal", "values": {"work_of_separation_J_per_m2": 4.07, "shortest_distance_across_A": 2.2, "contact_potential_eV": -0.51}, "standard_errors": {"work_of_separation_J_per_m2": 0.15, "contact_potential_eV": 0.13}, "definitions": {"work_of_separation_J_per_m2": "The energy to part the interface into two relaxed slabs, with the film still strained.", "shortest_distance_across_A": "The shortest distance between an atom of the substrate and one of the film.", "contact_potential_eV": "The film's work function less the substrate's, on the bare faces that join.", "standard_errors": "Rough allowances for tied endings, a field in a slab, charge in r²SCAN's bands or a semimetal's gap on the k-mesh. They aren't statistical, and leave out the method's own error."}, "search": ["the learned potential PET-MAD, with D3's dispersion, relaxed 48 placings of 3 pairs of endings, and has a work of separation of 4.12 J/m² for this one", "W₂C ends, before relaxing and in one cell of its face, in W, W₂ at 1.2 Å, WC₂ at 1.5 Å, W at 1.7 Å (the cut goes through a plane of W₂, and leaves it partly filled, with W)", "YB₄ ends, before relaxing and in one cell of its face, in YB, B at 0.7 Å, B₃ at 1.2 Å, B at 1.6 Å"], "other_endings": ["in the same DFT with W₂C ending in W₂, WC₂ at 0.4 Å, W at 0.6 Å, W₂ at 1.8 Å, which ranks 0.21 J/m² behind: contact potential −0.77 eV and work of separation 3.77 J/m², with a bare work function of 4.54 eV for W₂C and B–W nearest across (its joined cell's furthest atom, of Y, moved 0.34 Å)", "in the same DFT with W₂C ending in WC₂, W₂ at 0.5 Å, W₂ at 1.7 Å, WC₂ at 2.1 Å (the cut goes through a plane of W₂C₂, and leaves it partly filled, with WC₂), which ranks 1.02 J/m² behind: contact potential −0.79 eV and work of separation 3.04 J/m², with a bare work function of 4.57 eV for W₂C and B–W nearest across (its joined cell's furthest atom, of W, moved 0.39 Å)", "another pair of endings ties with the first, in this ranking or in the potential's alone, so its values could have come first"], "bonding": "shortest distance across 2.20 Å (B–W, the film's atom first); contacts within 1.17 times their covalent radii and 0.7 Å of both atoms' shortest: B–W 21.2 per nm² at 2.20–2.86 Å, Y–C 2.4 per nm² at 2.37–2.44 Å, Y–W 5.9 per nm² at 2.86–3.13 Å", "structure": {"cell_A": [[0.0, 7.008, 0.0], [-12.126, 0.0, 0.0], [0.0, 0.0, 40.32]], "symbols": "W C C W W W W C C W W W W C C W W W W C C W W W W C C W W W W C C W W W W C C W W W W C C W W W W C C W W W W C C W W W W C C W W W W C C W W W W C C W W W W C C W W W Y B B B B B B B B Y Y B B B B B B B B Y Y B B B B B B B B Y Y B B B B B B B B Y Y B B B B B B B B Y Y B B B B B B B B Y Y B B B B B B B B Y Y B B B B B B B B Y Y B B B B B B B B Y Y B B B B B B B B Y Y B B B B B B B B Y Y B B B B B B B B Y", "substrate_atoms": 84, "positions_from_the_learned_potential_A": [[-5.25, 2.89, 7.44], [-3.91, 1.39, 7.23], [-5.39, 4.93, 7.38], [-5.3, 6.92, 7.78], [-2.47, 0.17, 7.94], [-3.73, 4.92, 8.84], [-0.76, 4.83, 8.97], [-2.27, 3.45, 9.04], [-0.75, 6.94, 9.17], [-0.74, 2.06, 9.35], [-3.76, 2.04, 9.38], [-2.27, 6.78, 10.6], [-5.29, 6.78, 10.65], [-3.77, 5.33, 10.89], [-5.32, 1.85, 10.88], [-5.33, 3.93, 11.15], [-2.29, 3.88, 11.22], [-3.78, 1.73, 12.34], [-0.74, 1.69, 12.39], [-2.3, 0.27, 12.64], [-0.73, 3.78, 12.64], [-0.74, 5.86, 12.9], [-3.78, 5.82, 12.95], [-2.25, 3.65, 14.13], [-5.28, 3.6, 14.08], [-3.72, 2.18, 14.38], [-5.29, 5.7, 14.37], [-5.29, 0.79, 14.6], [-2.23, 0.73, 14.75], [-3.75, 5.62, 15.82], [-0.71, 5.58, 16.06], [-2.25, 4.14, 16.16], [-0.75, 0.63, 16.38], [-0.67, 2.72, 16.5], [-3.75, 2.65, 16.42], [-2.46, 0.57, 17.71], [-5.32, 0.52, 17.46], [-3.91, 6.04, 17.93], [-5.54, 2.52, 17.8], [-5.53, 4.56, 17.82], [-2.58, 4.51, 18.2], [-4.09, 2.65, 19.2], [-11.32, 2.89, 7.44], [-9.98, 1.39, 7.23], [-11.45, 4.93, 7.38], [-11.37, 6.92, 7.78], [-8.53, 0.17, 7.94], [-9.8, 4.92, 8.84], [-6.82, 4.83, 8.97], [-8.33, 3.45, 9.04], [-6.81, 6.94, 9.17], [-6.81, 2.06, 9.35], [-9.82, 2.04, 9.38], [-8.33, 6.78, 10.6], [-11.36, 6.78, 10.65], [-9.84, 5.33, 10.89], [-11.38, 1.85, 10.88], [-11.39, 3.93, 11.15], [-8.35, 3.88, 11.22], [-9.84, 1.73, 12.34], [-6.81, 1.69, 12.39], [-8.36, 0.27, 12.64], [-6.8, 3.78, 12.64], [-6.81, 5.86, 12.9], [-9.84, 5.82, 12.95], [-8.39, 3.67, 14.01], [-11.42, 3.62, 14.19], [-9.88, 2.19, 14.4], [-11.42, 5.72, 14.43], [-11.43, 0.79, 14.72], [-8.39, 0.73, 14.69], [-9.84, 5.61, 15.84], [-6.83, 5.57, 15.75], [-8.36, 4.13, 16.02], [-6.84, 0.63, 16.06], [-6.79, 2.71, 16.2], [-9.78, 2.62, 16.47], [-8.3, 0.51, 17.61], [-11.22, 0.51, 17.77], [-9.71, 6.01, 17.93], [-11.26, 2.53, 18.03], [-11.2, 4.51, 18.16], [-8.21, 4.53, 18.03], [-9.25, 2.45, 19.4], [-0.96, 2.62, 33.07], [-2.98, 4.39, 33.09], [-2.98, 0.67, 32.3], [-2.98, 6.02, 32.27], [-1.78, 4.81, 31.91], [-4.18, 4.81, 31.91], [-2.98, 3.57, 31.52], [-2.98, 1.91, 31.22], [-2.98, 5.06, 30.62], [-0.96, 7.0, 30.61], [-0.96, 3.57, 29.61], [-2.98, 1.58, 29.53], [-2.98, 5.44, 28.95], [-2.98, 0.09, 28.57], [-4.18, 1.33, 28.31], [-1.77, 1.33, 28.31], [-2.98, 2.56, 28.04], [-2.98, 4.23, 27.69], [-2.98, 1.06, 27.06], [-0.96, 6.1, 27.02], [-0.96, 2.6, 26.05], [-2.98, 4.56, 26.0], [-2.98, 0.72, 25.38], [-2.99, 6.06, 25.03], [-1.77, 4.83, 24.77], [-4.19, 4.83, 24.74], [-2.98, 3.59, 24.5], [-3.01, 1.93, 24.16], [-2.97, 5.08, 23.52], [-0.96, 0.07, 23.51], [-0.92, 3.56, 22.5], [-3.01, 1.59, 22.5], [-2.95, 5.42, 21.84], [-2.96, 0.1, 21.54], [-4.16, 1.34, 21.14], [-1.74, 1.32, 21.32], [-2.84, 2.56, 21.04], [-2.88, 4.21, 20.56], [-2.76, 1.03, 19.97], [-0.88, 6.14, 20.08], [-5.0, 2.62, 33.07], [-7.02, 4.39, 33.09], [-7.02, 0.67, 32.3], [-7.02, 6.02, 32.27], [-5.82, 4.81, 31.91], [-8.22, 4.81, 31.91], [-7.02, 3.57, 31.52], [-7.02, 1.91, 31.22], [-7.02, 5.06, 30.62], [-5.0, 7.0, 30.61], [-5.0, 3.57, 29.61], [-7.02, 1.58, 29.53], [-7.02, 5.44, 28.95], [-7.02, 0.09, 28.57], [-8.22, 1.33, 28.31], [-5.81, 1.33, 28.31], [-7.02, 2.56, 28.04], [-7.02, 4.23, 27.69], [-7.02, 1.06, 27.06], [-5.0, 6.1, 27.02], [-5.0, 2.6, 26.05], [-7.02, 4.56, 26.0], [-7.02, 0.72, 25.38], [-7.01, 6.06, 25.01], [-5.82, 4.83, 24.73], [-8.22, 4.83, 24.75], [-7.02, 3.6, 24.46], [-6.99, 1.94, 24.07], [-7.02, 5.07, 23.47], [-5.04, 0.07, 23.42], [-5.02, 3.53, 22.39], [-7.0, 1.62, 22.35], [-7.06, 5.42, 21.73], [-7.04, 0.11, 21.37], [-8.27, 1.33, 21.25], [-5.86, 1.39, 20.98], [-7.12, 2.56, 20.72], [-7.25, 4.23, 20.29], [-7.23, 1.01, 19.76], [-4.88, 6.1, 20.14], [-9.04, 2.62, 33.07], [-11.06, 4.39, 33.09], [-11.06, 0.67, 32.3], [-11.06, 6.02, 32.27], [-9.86, 4.81, 31.91], [-0.14, 4.81, 31.91], [-11.06, 3.57, 31.52], [-11.07, 1.91, 31.22], [-11.06, 5.06, 30.62], [-9.04, 7.0, 30.61], [-9.04, 3.57, 29.61], [-11.06, 1.58, 29.53], [-11.06, 5.44, 28.95], [-11.06, 0.09, 28.57], [-0.14, 1.33, 28.31], [-9.86, 1.33, 28.31], [-11.06, 2.56, 28.04], [-11.06, 4.23, 27.69], [-11.06, 1.06, 27.06], [-9.04, 6.1, 27.02], [-9.04, 2.6, 26.05], [-11.06, 4.56, 26.0], [-11.06, 0.72, 25.38], [-11.06, 6.07, 25.04], [-9.85, 4.83, 24.77], [-0.14, 4.83, 24.78], [-11.06, 3.6, 24.52], [-11.07, 1.95, 24.18], [-11.06, 5.09, 23.54], [-9.0, 0.08, 23.49], [-9.05, 3.54, 22.49], [-11.07, 1.62, 22.53], [-11.09, 5.42, 21.88], [-11.09, 0.11, 21.61], [-0.12, 1.36, 21.28], [-9.88, 1.32, 21.35], [-11.09, 2.58, 20.96], [-11.08, 4.24, 20.56], [-11.11, 1.02, 20.03], [-9.2, 6.15, 20.22]], "relaxed_positions_A": [[-5.25, 2.89, 7.44], [-3.91, 1.39, 7.23], [-5.39, 4.93, 7.38], [-5.3, 6.92, 7.78], [-2.47, 0.17, 7.94], [-3.73, 4.92, 8.84], [-0.76, 4.83, 8.97], [-2.27, 3.45, 9.04], [-0.75, 6.94, 9.17], [-0.74, 2.06, 9.35], [-3.76, 2.04, 9.38], [-2.27, 6.78, 10.6], [-5.29, 6.78, 10.65], [-3.77, 5.33, 10.89], [-5.32, 1.85, 10.88], [-5.33, 3.93, 11.15], [-2.29, 3.88, 11.22], [-3.78, 1.73, 12.34], [-0.74, 1.69, 12.39], [-2.3, 0.27, 12.64], [-0.73, 3.78, 12.64], [-0.74, 5.86, 12.9], [-3.78, 5.82, 12.95], [-2.26, 3.63, 14.11], [-5.26, 3.58, 14.07], [-3.72, 2.16, 14.38], [-5.29, 5.67, 14.37], [-5.27, 0.76, 14.65], [-2.22, 0.71, 14.75], [-3.74, 5.57, 15.83], [-0.69, 5.56, 16.02], [-2.23, 4.1, 16.15], [-0.75, 0.6, 16.4], [-0.63, 2.72, 16.54], [-3.74, 2.64, 16.42], [-2.47, 0.53, 17.71], [-5.3, 0.48, 17.41], [-3.89, 5.99, 17.93], [-5.5, 2.48, 17.81], [-5.5, 4.54, 17.8], [-2.55, 4.47, 18.2], [-4.04, 2.63, 19.19], [-11.32, 2.89, 7.44], [-9.98, 1.39, 7.23], [-11.45, 4.93, 7.38], [-11.37, 6.92, 7.78], [-8.53, 0.17, 7.94], [-9.8, 4.92, 8.84], [-6.82, 4.83, 8.97], [-8.33, 3.45, 9.04], [-6.81, 6.94, 9.17], [-6.81, 2.06, 9.35], [-9.82, 2.04, 9.38], [-8.33, 6.78, 10.6], [-11.36, 6.78, 10.65], [-9.84, 5.33, 10.89], [-11.38, 1.85, 10.88], [-11.39, 3.93, 11.15], [-8.35, 3.88, 11.22], [-9.84, 1.73, 12.34], [-6.81, 1.69, 12.39], [-8.36, 0.27, 12.64], [-6.8, 3.78, 12.64], [-6.81, 5.86, 12.9], [-9.84, 5.82, 12.95], [-8.4, 3.64, 14.02], [-11.4, 3.6, 14.15], [-9.87, 2.18, 14.4], [-11.42, 5.71, 14.43], [-11.44, 0.81, 14.75], [-8.41, 0.7, 14.71], [-9.84, 5.58, 15.85], [-6.82, 5.54, 15.75], [-8.35, 4.11, 16.04], [-6.85, 0.6, 16.05], [-6.75, 2.69, 16.2], [-9.74, 2.57, 16.48], [-8.27, 0.46, 17.6], [-11.22, 0.46, 17.76], [-9.69, 5.96, 17.93], [-11.23, 2.5, 18.04], [-11.22, 4.49, 18.15], [-8.21, 4.46, 18.04], [-9.33, 2.39, 19.34], [-0.98, 2.61, 33.1], [-3.0, 4.38, 33.11], [-3.0, 0.65, 32.33], [-3.0, 6.0, 32.3], [-1.8, 4.79, 31.94], [-4.2, 4.79, 31.94], [-3.0, 3.55, 31.54], [-3.0, 1.89, 31.25], [-3.0, 5.05, 30.65], [-0.98, 6.98, 30.63], [-0.98, 3.56, 29.64], [-3.0, 1.57, 29.56], [-3.0, 5.43, 28.97], [-3.0, 0.07, 28.6], [-4.2, 1.31, 28.33], [-1.79, 1.31, 28.33], [-3.0, 2.55, 28.06], [-3.0, 4.21, 27.71], [-3.0, 1.04, 27.09], [-0.98, 6.09, 27.04], [-0.98, 2.58, 26.07], [-3.0, 4.54, 26.03], [-3.0, 0.7, 25.4], [-3.0, 6.05, 25.05], [-1.8, 4.81, 24.79], [-4.2, 4.81, 24.77], [-3.01, 3.57, 24.51], [-3.02, 1.91, 24.18], [-2.98, 5.07, 23.54], [-0.98, 0.05, 23.53], [-0.94, 3.52, 22.54], [-3.03, 1.56, 22.51], [-2.96, 5.39, 21.86], [-2.96, 0.06, 21.55], [-4.17, 1.32, 21.15], [-1.75, 1.28, 21.34], [-2.88, 2.53, 21.06], [-2.91, 4.17, 20.59], [-2.76, 0.99, 19.98], [-0.9, 6.11, 20.11], [-5.02, 2.61, 33.1], [-7.04, 4.38, 33.11], [-7.04, 0.65, 32.33], [-7.04, 6.0, 32.3], [-5.84, 4.79, 31.94], [-8.24, 4.79, 31.94], [-7.04, 3.55, 31.54], [-7.05, 1.89, 31.25], [-7.04, 5.05, 30.65], [-5.02, 6.98, 30.63], [-5.02, 3.56, 29.64], [-7.04, 1.57, 29.56], [-7.04, 5.43, 28.97], [-7.04, 0.07, 28.6], [-8.25, 1.31, 28.33], [-5.84, 1.31, 28.33], [-7.04, 2.55, 28.06], [-7.04, 4.21, 27.71], [-7.04, 1.04, 27.09], [-5.02, 6.09, 27.04], [-5.02, 2.58, 26.07], [-7.04, 4.54, 26.03], [-7.04, 0.7, 25.4], [-7.04, 6.05, 25.04], [-5.84, 4.81, 24.76], [-8.24, 4.81, 24.77], [-7.04, 3.58, 24.48], [-7.02, 1.92, 24.1], [-7.04, 5.07, 23.49], [-5.07, 0.05, 23.47], [-5.06, 3.5, 22.45], [-7.02, 1.59, 22.36], [-7.07, 5.4, 21.76], [-7.05, 0.09, 21.4], [-8.29, 1.32, 21.22], [-5.87, 1.36, 20.98], [-7.12, 2.56, 20.72], [-7.22, 4.22, 20.39], [-7.26, 1.0, 19.75], [-4.89, 6.05, 20.16], [-9.07, 2.61, 33.1], [-11.09, 4.38, 33.11], [-11.08, 0.65, 32.33], [-11.08, 6.0, 32.3], [-9.89, 4.79, 31.94], [-0.16, 4.79, 31.94], [-11.09, 3.55, 31.54], [-11.09, 1.89, 31.25], [-11.09, 5.05, 30.65], [-9.06, 6.98, 30.63], [-9.06, 3.56, 29.64], [-11.08, 1.57, 29.56], [-11.08, 5.43, 28.97], [-11.08, 0.07, 28.6], [-0.16, 1.31, 28.33], [-9.88, 1.31, 28.33], [-11.08, 2.55, 28.06], [-11.08, 4.21, 27.71], [-11.08, 1.04, 27.09], [-9.06, 6.09, 27.04], [-9.06, 2.58, 26.07], [-11.08, 4.54, 26.03], [-11.08, 0.7, 25.4], [-11.08, 6.05, 25.06], [-9.88, 4.82, 24.79], [-0.16, 4.81, 24.79], [-11.08, 3.58, 24.54], [-11.08, 1.93, 24.2], [-11.08, 5.07, 23.55], [-9.04, 0.07, 23.52], [-9.06, 3.51, 22.54], [-11.08, 1.59, 22.54], [-11.11, 5.4, 21.89], [-11.11, 0.09, 21.63], [-0.15, 1.33, 21.29], [-9.9, 1.3, 21.33], [-11.12, 2.56, 20.95], [-11.11, 4.22, 20.58], [-11.14, 1.01, 20.02], [-9.21, 6.1, 20.24]], "largest_force_eV_per_A": 0.021}, "run_times": ["structure search with the learned potential PET-MAD and D3 (204 atoms): 712 s on 16 vCPUs (AMD EPYC).", "r²SCAN+rVV10 relaxation of a slab in our DFT code, 7 runs (84 to 204 atoms): 61 to 847 s each on 16 vCPUs (AMD EPYC, Intel Xeon).", "r²SCAN+rVV10 single point of a slab in our DFT code, 3 runs (204 atoms): 283 to 524 s each on 60 vCPUs (Intel Xeon).", "r²SCAN+rVV10 single point of a slab in our DFT code, 4 runs (84 to 120 atoms): 99 to 238 s each on 16 vCPUs (Intel Xeon)."]}